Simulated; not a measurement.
{"material": "amorphous Zr₉₅La₅ oxynitride with 20% N", "nominal_atomic_percent": {"La": 1.79, "N": 12.85, "O": 51.38, "Zr": 33.98}, "how_its_cells_were_made": "The learned potential PET-MAD-S 1.6 cooled 6 melts of about 99 atoms (starting temperature 4000 to 4400 K) at 88 to 290 K/ps, with its pressure corrected to DFT's, to 45% of their starting temperature, and then to 300 K in a few ps. VASP, in r²SCAN+rVV10 without spin, then relaxed each glass's atoms and volume at 0 K. Springs kept the hot anions from pairing. So fast a quench leaves more disorder than a real glass has, and the composition may really crystallise or unmix.", "cell": "Number 4 of 6. One cell's values scatter about the glass's.", "atoms_in_the_cell": {"La": 2, "N": 14, "O": 52, "Zr": 35}, "structure": {"method": "A learned potential's quench, last relaxed in r²SCAN+rVV10 by our DFT code.", "cubic_cell_side_angstrom": 11.35, "positions_angstrom": {"La": [[3.28, 11.28, 9.03], [8.71, 9.98, 6.49]], "N": [[4.49, 7.57, 8.11], [5.55, 2.97, 4.88], [10.24, 8.02, 6.74], [7.1, 0.23, 5.38], [4.4, 11.16, 4.46], [7.33, 8.86, 4.3], [11.33, 3.64, 3.42], [8.08, 6.8, 8.66], [1.45, 3.53, 0.62], [1.3, 8.93, 9.4], [1.65, 7.07, 7.02], [0.3, 4.3, 9.24], [3.4, 8.04, 4.67], [3.21, 4.56, 7.29]], "O": [[6.83, 5.88, 11.33], [10.05, 1.75, 5.76], [11.19, 9.56, 1.82], [3.31, 5.93, 2.09], [0.74, 9.23, 5.08], [3.01, 3.3, 3.12], [7.32, 0.68, 2.81], [1.29, 1.01, 2.29], [8.21, 11.25, 8.55], [6.55, 5.81, 2.83], [10.08, 0.98, 2.71], [7.86, 2.59, 9.44], [4.25, 1.38, 1.78], [2.43, 10.2, 7.08], [4.83, 8.11, 1.86], [10.91, 10.78, 7.33], [8.94, 4.73, 10.57], [5.87, 10.46, 1.58], [7.09, 3.04, 1.33], [7.95, 6.04, 5.22], [6.99, 8.33, 10.57], [8.42, 3.31, 4.36], [5.47, 10.83, 10.08], [3.39, 9.48, 10.81], [0.08, 5.55, 1.51], [3.23, 1.94, 5.5], [8.79, 7.44, 1.47], [0.66, 3.23, 6.38], [3.1, 2.66, 10.04], [10.56, 1.76, 8.73], [5.62, 2.13, 10.71], [10.49, 10.22, 10.63], [10.89, 5.56, 5.97], [9.77, 10.74, 4.59], [5.78, 4.79, 9.14], [2.52, 5.76, 9.93], [1.62, 0.4, 10.76], [4.99, 5.5, 5.32], [1.71, 1.46, 8.22], [9.19, 4.28, 7.23], [1.59, 7.91, 0.75], [10.53, 1.99, 11.2], [5.15, 1.14, 7.85], [1.34, 0.41, 4.84], [2.07, 5.32, 4.88], [2.3, 10.0, 3.0], [1.15, 7.05, 3.17], [4.66, 4.4, 0.24], [10.1, 7.31, 3.74], [7.79, 0.5, 11.14], [10.66, 6.98, 10.93], [4.65, 7.2, 10.82]], "Zr": [[1.56, 4.9, 2.87], [0.48, 1.12, 6.67], [9.51, 0.41, 10.09], [2.77, 9.89, 5.11], [3.63, 3.88, 5.23], [5.16, 6.16, 1.3], [1.16, 4.95, 7.34], [6.26, 10.43, 3.68], [5.38, 9.27, 0.05], [9.59, 3.58, 8.99], [0.95, 2.21, 9.98], [10.89, 7.52, 1.77], [2.89, 8.06, 2.56], [0.6, 9.04, 7.5], [0.46, 7.22, 5.11], [3.67, 6.8, 6.31], [8.64, 1.17, 4.27], [11.24, 2.35, 1.81], [1.03, 9.81, 11.23], [6.71, 4.54, 4.44], [3.45, 2.91, 0.75], [2.99, 7.76, 9.6], [8.64, 6.84, 10.78], [6.1, 6.87, 9.25], [2.97, 1.18, 3.53], [6.93, 3.85, 10.91], [6.36, 1.12, 1.1], [5.31, 1.2, 5.81], [8.08, 7.29, 3.46], [10.33, 3.7, 5.19], [3.86, 4.34, 9.2], [0.06, 10.79, 3.42], [6.6, 0.91, 9.24], [9.06, 6.38, 6.92], [0.74, 5.43, 10.94]]}}, "density": {"method": "The volume that VASP's r²SCAN+rVV10 gave after the learned potential's quench.", "known_error": "It was 4% from the measured density (root mean square) in 45 oxide glasses and dense films.", "g_per_cm3": 5.11}, "thermal_conductivity": {"method": "Calculated by the harmonic theory of Allen and Feldman, in r²SCAN+rVV10 without spin, by our plane-wave PAW DFT code. That relaxed the cell's atoms again at its volume, to 0.003 eV/Å, and found its force constants by perturbation theory, at 500 eV and Γ. They were interpolated to 4×4×4 wavevectors, with the long-ranged forces of the Born charges. A mode's diffusivity sums its couplings to the others by the heat flux, and we gave that sum's delta function a Gaussian's standard deviation of 1.1 meV, which is four spacings of the lower half of the modes. The modes have Bose–Einstein statistics, and the structure is frozen at every temperature. Anharmonicity, the long free paths of sound waves, any electrons' heat and a film's interfaces are left out.", "known_error": "It usually reads low, and it failed its check on films. For about 55 bulk oxide glasses at room temperature, it gave a median 0.8 of the measured value, and 0.65 to 1.1 for eight in ten. About a quarter of those were measured as diffusivities, which we multiplied by our own heat capacities. For 19 oxide and nitride films the median was 0.8 too, but that range was 0.5 to 1.6, and it predicted the changes between one laboratory's films no better than assuming none. In–Zn and In–Ga–Zn oxides read 0.45 to 0.75, and no oxide of Hf or Zr could be checked. Other temperatures are nearly unchecked, and the cold values can be much lower still, as Si₃N₄'s was at 100 K.", "cautions": ["Some of these results are doubtful; see the notes after them."], "at_300_k_w_per_m_k": 0.896, "along_x_y_and_z_at_300_k_w_per_m_k": [0.949, 0.908, 0.831], "by_temperature_w_per_m_k": {"100 K": 0.448, "150 K": 0.624, "200 K": 0.748, "250 K": 0.835, "300 K": 0.896, "400 K": 0.971, "500 K": 1.01, "600 K": 1.04}, "notes_on_the_results": {"cautions": ["In this cell, some interpolated modes away from Γ are imaginary, and are left out."]}}, "dielectric_response": {"method": "Perturbation theory in r²SCAN+rVV10 by our DFT code, on a shifted 2×2×2 mesh, with the ions' part from the harmonic modes at Γ. One soft mode can dominate that part in a cell.", "known_error": "These weren't themselves checked against measurements. In 356 oxide cells both constants were a median 2% above those of a method in VASP, whose static constant erred by about 25% against measured oxides. That one was 1.6 to 1.8 times too high for five of nine films with much La or Zr, and only 0.4 to 0.6 of the four highest measured constants, those of Nb₂O₅, SrTa₂O₆, LaLuO₃ and a bismuth borate.", "electronic_dielectric_constant": 4.99, "static_dielectric_constant": 21.2, "mean_born_charges_e": {"La": 4.27, "N": -3.29, "O": -2.63, "Zr": 4.98}}, "notes_on_the_results": {"remarks": ["3 of the 6 melts showed Bragg peaks at first, and ended amorphous only when cooled again, faster."]}, "run_times": ["r²SCAN+rVV10 relaxation, perturbation theory with a field and Allen–Feldman sums in our DFT code (103 atoms): 665 s on 16 vCPUs (AMD EPYC)."]}